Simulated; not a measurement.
{"formula": "TiTaCrIr", "space_group": "F-43m", "property": "band gap", "method": {"name": "HSE06, without phonons or spin–orbit coupling", "program": "dft", "known_error": "In our tests HSE06 closed several narrow gaps, of up to 0.3 eV, and an optical one of 0.75 eV. A zero can also be false where the real crystal has a lower symmetry."}, "notes": ["The remaining notes are on the crystal's structure and ground state.", "r²SCAN puts the magnetic metals Cr, Fe and Co too low in energy beside many of their compounds, so one that has been made can seem unstable, most of all where that element is among its competing phases."], "structure": {"cell": {"a": 6.186}, "sites": [["Ti", "4a", 0, 0, 0], ["Ta", "4b", 0.5, 0.5, 0.5], ["Cr", "4c", 0.25, 0.25, 0.25], ["Ir", "4d", 0.75, 0.75, 0.75]], "relaxed_in": "r²SCAN", "starting_structure": "a calculated one from the Alexandria database"}, "values": {"band_gap_eV": 0.0, "band_gap_with_spin_orbit_eV": null}, "ground_state": {"method": "r²SCAN", "program": "dft", "energy_above_hull_meV_per_atom": 55, "band_gap_eV": 0.0, "band_gap_with_spin_orbit_eV": 0.0, "magnetic_order": "none"}, "notes_on_the_results": {"notes": ["HSE06 with spin–orbit coupling wasn't run, since so plain a metal would have no gap with it either."]}, "run_times": {"this_property": ["HSE06 single point with band energies (4 atoms, 6×6×6 k-mesh, bands at 3 k-points): 12 s on 16 vCPUs (AMD EPYC)."]}}